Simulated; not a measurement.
{"step": "Al(CH3)2(Cp)* → Al(CH3)2* + (Cp)*", "abbreviations": {"Cp": "cyclopentadienyl, C5H5"}, "face": "Al₃Ta(110)", "about": "Part of a network of reactions for the thermal atomic layer deposition of Al3Ta on itself. The slab was cut from the crystal at rev-vdW-DF2's lattice (a = 3.846, c = 8.550 Å), and is 8.1 Å thick, with its lowest 57% of atoms held and Al outermost. In rev-vdW-DF2 it had the lowest surface energy of 23 endings of 9 low-index faces that aren't polar, each in its smallest cell, at chemical potentials midway between those of the film's equilibria with its two neighbouring solids. In rev-vdW-DF2's tests of this slab with Cl, CO and an adatom, a finer k-mesh than the energies' moved an energy of adsorption by up to 0.01 eV (0.7%), a wider cell (where the site was the same) by 0.01 eV (0.6%), and more held layers by 0.04 eV (2.3%), where the percentages are of those energies' mean size.", "method": "Plane-wave PAW DFT in our DFT code. rev-vdW-DF2 made the structures and vibrations, from starts that learned potentials proposed, and r²SCAN+rVV10, optB88-vdW and RPBE are single points on those structures. optB88-vdW is close kin to rev-vdW-DF2, so their agreement shows little, and RPBE has no dispersion, so it binds large fragments too weakly. A star marks what is adsorbed. Each fragment is alone in its cell on a clean face, where a film that grows is crowded and rough. Energies are electronic, with no zero-point energy unless they say so. The slab is Al66Ta18, with its lowest 48 atoms held, in a cell of 1.40 nm² by 25 Å, with a dipole correction. Its k-mesh is 2×2 shifted for structures and 3×3 for energies, which are extrapolated from a Gaussian smearing of 0.2 eV. Each energy had a search for lower electronic states. rev-vdW-DF2's also tested for a magnet, and the other methods have spin only where it found one. Wavenumbers are with the slab held still, so by the reduced mass the stretch of a bond to one of its atoms is too low, by up to about half where that atom is much the lighter. Reactants and products are each at their lowest found, and apart, from runs that aren't among those timed here. Free molecules and solids were relaxed in rev-vdW-DF2 too, in cells and meshes of their own, and each method has one cutoff for them and the slab. Atoms count as bonded within 1.22 times the sum of their covalent radii plus 0.1 Å, and hollows of different stacking aren't told apart.", "search": "The learned potential PET-MAD began 32 scans, and refined the lowest, which it also tried at 24 other places. Another learned potential climbed from 32 copies of the lowest tops. A second search began from a low pose of Al(CH3)2(Cp)* that DFT had relaxed. DFT tried 2 of the lowest paths, and a lower one may exist. Moves between sites and conformers are taken to be faster than the step. One calculator jumped between all these structures, which is the likely cause of any warning on its trajectory's energy.", "known_errors": ["Against 15 barriers of small molecules on Ru, Rh, Ir and NiAl, derived from measurements (three are those of functionals that match molecular beams, one of them RPBE), the mean absolute error was 0.41 eV (46% of the mean size) in rev-vdW-DF2, 0.50 (55%) in r²SCAN+rVV10, 0.35 (39%) in optB88-vdW and 0.16 (18%) in RPBE. On average rev-vdW-DF2 put the 7 from the gas 0.56 eV (77%) too low, the 5 splittings on the surface 0.29 eV (31%) too low and the 3 recombinations 0.28 eV (22%) too high. In rev-vdW-DF2, 29 differences between them of over 0.2 eV (0.87 on average) were 58% off, and 86% had the right sign. So rev-vdW-DF2 missed our pass mark (0.2 eV and 25%, with differences under 50% off and 85% right in sign). RPBE met it. Trends between faces are barely tested. No measured case had a halogen, a precursor or a large ligand, or was on Mo or a silicide.", "In all 26 whole reactions that were checked against tabulated enthalpies (of metal halides, carbonyls and RuO₄), all four methods put the way from the gaseous precursor to the film too far uphill, by a mean 1.6 to 1.9 eV a molecule (47% to 57% of the mean size). Their spread doesn't show this error, and how it's shared among the steps is unknown.", "A random 162 steps were searched again on PET-MAD alone, about three times as hard and from another seed. In rev-vdW-DF2 its top was over 0.1 eV lower (about 14% of a typical barrier) in 24, and that much higher in 11. Only 10 of the lower ones were converged saddles that lead to the products, and those were at most 0.5 eV lower.", "As a test of the program alone, VASP made r²SCAN+rVV10 single points on the same structures for 1099 steps of smaller fragments without spin. Its barriers differed from our DFT code's by a mean 0.004 eV (0.6% of their mean size), and by at most 0.03."], "outcome": "The top is a saddle that was converged on DFT's forces, with a negative curvature along its mode. DFT relaxations from its two sides gave the structures before and after it. Those could stop at 0.05 eV/Å, so either may be a shelf and no true minimum.", "top_above_the_reactants_eV": {"rev-vdW-DF2": 0.39, "r²SCAN+rVV10": 0.46, "optB88-vdW": 0.37, "RPBE": 0.32, "range": "0.14 eV, 36% of their mean size (0.09 eV without RPBE)"}, "top_above_the_free_molecule_eV": {"rev-vdW-DF2": -1.14, "r²SCAN+rVV10": -1.22, "optB88-vdW": -1.1, "RPBE": 0.15, "range": "1.37 eV, 152% of their mean size (0.12 eV without RPBE)", "signs": "differ, but only by RPBE's"}, "reaction_energy_eV": {"rev-vdW-DF2": 0.07, "r²SCAN+rVV10": 0.2, "optB88-vdW": 0.02, "RPBE": -0.2, "range": "0.40 eV, 327% of their mean size (0.18 eV without RPBE)", "signs": "differ, but only by RPBE's"}, "rates": {"about": "By transition-state theory, at kT/h over the highest in free energy of the top and the two sides, with no tunnelling, diffusion or count of equivalent paths. Where two fragments meet, a constant is per site, and is to be multiplied by both coverages. The adsorbate's atoms vibrate harmonically on a rigid slab, with imaginary modes and those under 50 cm⁻¹ raised to that, which understates the entropy of what is loosely bound.", "°C": [200, 300, 400], "forward": {"rev-vdW-DF2_zero_point_change_to_the_top_eV": -0.04, "rev-vdW-DF2_prefactor_over_the_top_at_300_°C_per_s": "2.4e+13", "log10_rate_constant_per_s": {"rev-vdW-DF2": [9.6, 10.3, 10.8], "r²SCAN+rVV10": [8.8, 9.7, 10.3], "optB88-vdW": [9.9, 10.5, 11.0], "RPBE": [10.3, 10.9, 11.3], "range": [1.5, 1.2, 1.0], "range_without_RPBE": [1.1, 0.8, 0.7]}}, "backward": {"rev-vdW-DF2_zero_point_change_to_the_top_eV": -0.01, "rev-vdW-DF2_prefactor_over_the_top_at_300_°C_per_s": "8.3e+11", "log10_rate_constant_per_s": {"rev-vdW-DF2": [8.6, 9.2, 9.6], "r²SCAN+rVV10": [9.2, 9.7, 10.0], "optB88-vdW": [8.4, 9.0, 9.4], "RPBE": [6.5, 7.5, 8.1], "range": [2.7, 2.2, 1.9], "range_without_RPBE": [0.8, 0.7, 0.6]}}, "from_the_gas": {"about": "Of an ideal gas that is trapped at every collision, and then either leaves or takes this step, on 15 sites a nm².", "collisions_per_site_and_s_at_10_Pa": [7300.0, 6600.0, 6100.0], "log10_chance_per_collision": {"rev-vdW-DF2": [0.0, 0.0, 0.0], "r²SCAN+rVV10": [0.0, 0.0, 0.0], "optB88-vdW": [0.0, 0.0, 0.0], "RPBE": [-7.8, -7.4, -7.1], "range": [7.8, 7.4, 7.1], "range_without_RPBE": [0.0, 0.0, 0.0]}}}, "in_rev-vdW-DF2": {"apart": {"Al(CH3)2(Cp)*": "Al to 2 Al and 1 Ta; C to 1 Al (×3)", "Al(CH3)2*": "Al to 4 Al and 1 Ta", "(Cp)*": "C to 1 Al (×2)"}, "along_the_path": {"before": {"eV_against_the_top_on_the_structures_mesh": -0.03, "parting_Al1–C18_Å": 2.24, "bonded": "Al to 3 Al and 1 Ta; C to 1 Al (×2)"}, "top": {"eV_against_the_top_on_the_structures_mesh": 0.0, "parting_Al1–C18_Å": 2.43, "bonded": "Al to 3 Al and 1 Ta; C to 1 Al (×2)"}, "after": {"eV_against_the_top_on_the_structures_mesh": -0.24, "parting_Al1–C18_Å": 3.47, "bonded": "Al to 2 Al and 1 Ta; C to 1 Al (×3)"}}, "at_the_top": {"bonds_to_the_slab_Å": {"Al1–Al(s)": [2.66, 2.9, 3.09], "Al1–Ta(s)": [2.75], "C2–Al(s)": [2.16], "C12–Al(s)": [2.44]}, "own_bonds_Å": {"Al1–C2": 2.31, "Al1–C6": 1.99, "C10–C12": 1.41, "C12–C14": 1.43, "C14–C16": 1.39, "Al1–C18": 2.43, "C10–C18": 1.43, "C16–C18": 1.45}, "bader_charge_e": -0.88, "bader_charges_e": {"Al1": 1.44, "C2": -0.87, "C6": -0.69, "C10": -0.15, "C12": -0.25, "C14": -0.04, "C16": -0.13, "C18": -0.36}, "work_function_eV": {"clean": 4.01, "with_it": 3.87}, "d_band_centre_of_the_bonded_atoms_when_clean_eV": 0.47, "largest_move_of_a_slab_atom_Å": 0.17, "wavenumbers_cm-1": "54i 51 66 83 92 106 115 130 149 165 176 198 208 232 265 369 534 564 579 591 623 629 650 721 733 742 803 820 856 862 970 995 1041 1054 1105 1184 1193 1220 1312 1355 1386 1392 1395 1398 1403 1441 2902 2904 2953 2969 2979 3000 3038 3090 3110 3122 3138", "structure_Å": "Al1 0.00 0.00 1.49; C2 -1.02 1.90 2.32; H3 -1.98 1.59 2.75; H4 -1.08 3.00 2.24; H5 -0.23 1.75 3.07; C6 1.37 -0.28 2.90; H7 2.22 0.41 2.76; H8 1.00 -0.13 3.93; H9 1.80 -1.30 2.86; C10 -3.10 -1.35 2.49; H11 -3.74 -0.48 2.46; C12 -3.52 -2.70 2.52; H13 -4.56 -3.04 2.55; C14 -2.37 -3.52 2.72; H15 -2.37 -4.61 2.74; C16 -1.25 -2.71 2.81; H17 -0.23 -3.04 3.01; C18 -1.67 -1.33 2.65; H19 -1.22 -0.53 3.24; Ta(s) 0.34 -0.13 -1.23; Al(s) -1.05 2.06 0.16; Al(s) -1.01 -2.30 0.04; Al(s) 1.74 2.02 -0.07; Al(s) -3.73 -2.26 0.12"}}, "notes": ["No barrier was sought between the gas and its adsorbed state."], "run_times": ["a search for a fragment's poses with the learned potential PET-MAD (103 atoms): 958 s on 16 vCPUs (AMD EPYC).", "a search for a step's saddles with the learned potential PET-MAD, 2 runs (103 atoms): 1,627 to 1,840 s each on 16 vCPUs (AMD EPYC, Intel Xeon).", "rev-vdW-DF2 search for a saddle and its ends in our DFT code, with the learned potential PET-MAD choosing the steps, 3 runs (103 atoms): 517 to 1,732 s each on 16 vCPUs (AMD EPYC, Intel Xeon).", "rev-vdW-DF2 relaxation of a slab in our DFT code (84 atoms): 35 s on 16 vCPUs (AMD EPYC).", "rev-vdW-DF2 single point on a slab in our DFT code, with a search for lower electronic states, 3 runs (84 to 103 atoms): 18 to 850 s each on 16 vCPUs (AMD EPYC, Intel Xeon).", "r²SCAN+rVV10 single point on a slab in our DFT code, with a search for lower electronic states, 2 runs (84 to 103 atoms): 126 to 293 s each on 16 vCPUs (AMD EPYC, Intel Xeon).", "optB88-vdW single point on a slab in our DFT code, with a search for lower electronic states, 2 runs (84 to 103 atoms): 29 to 82 s each on 16 vCPUs (AMD EPYC).", "RPBE single point on a slab in our DFT code, with a search for lower electronic states, 2 runs (84 to 103 atoms): 28 to 63 s each on 16 vCPUs (AMD EPYC, Intel Xeon).", "searches for saddles and their ends with a learned potential, and not DFT (103 atoms): 26 s on one shared H100.", "rev-vdW-DF2 force constants of an adsorbate by finite differences in our DFT code, 4 runs (103 atoms): 450 to 1,576 s each on 16 vCPUs (AMD EPYC, Intel Xeon)."]}